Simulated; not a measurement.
{"material": "amorphous SiO₂/largely crystalline HfO₂ with an oxide layer of 50% B and 50% Ra", "family": "dipole layers between amorphous silica and largely crystalline hafnia", "design": {"dopant": "Ra", "codopant": "B", "share": 50}, "added_cations_1e14_per_cm2": {"B": 3.63, "Ra": 3.63}, "method": "Learned potentials made this structure. NEP89 quenched the two films, and PET-MAD relaxed them, and then, with every mass set to 25 u, melted the middle of the stack at 5000 K, held it at 3200 K for 4.5 ps, cooled it to 1400 K in 9 ps and then to 100 K, and relaxed it. r²SCAN at 500 eV (PAW, Γ point, dipole correction) then relaxed it for up to 12 steps, towards 0.12 eV/Å. Atoms tagged 0 stayed where the potentials put them, and those tagged 2 moved as one body. The undoped stacks' and crystalline oxides' values were calculated beforehand in the DFT code, with the same PAW files. A threshold shift is the vacuum step of a blank, which is the same stack with a layer of HfO₂, less this stack's.", "check_against_measurements": "This method missed its check: for six elements, differences between mean shifts were 0.32 V off, where 0.25 was allowed and predicting no change gives 0.44. That supports a large change's direction, and not its size. The other quantities are unchecked. No measured shift was compared for B. No measured shift was compared for Ra.", "limits": "There is no silicon channel, gate metal or fixed charge, and the layer was put at the interface by hand. The potentials have no explicit long-range electrostatics. PET-MAD's energies favour large dipoles more than r²SCAN's do, so it probably exaggerates differences between layers. The slab's free faces can set its gap. The melt's height is fixed by an assumed volume for each oxide, which the added thickness mostly repeats.", "note": "This is one small glass. Its step scatters from glass to glass by 0.6 to 1.2 V, depending on the layer, so only the mean of many is a prediction. A state's shares are as the DFT code divides it among the atoms, and another division would give other shares.", "zero_of_the_shifts": "The blank only adds HfO₂ to HfO₂, which should shift nothing, yet its vacuum step lies 0.26 ± 0.05 V from that of the stack with no layer, for an unknown cause. So the zero of these shifts is unsure by about that much, and those from the blank were mostly more negative than the measured ones.", "threshold_shift_of_all_cells_V": {"mean": -0.933, "standard_error": 0.08, "cells": 128, "mean_from_the_stack_with_no_layer": -0.669}, "r2SCAN": {"vacuum_step_hafnia_less_silica_eV": 0.586, "slab_gap_eV": 3.488, "highest_filled_state_shares": {"Si": 0.0, "O": 0.95, "Hf": 0.05, "B": 0.0, "Ra": 0.0}, "lowest_empty_state_shares": {"Si": 0.22, "O": 0.71, "Hf": 0.03, "B": 0.02, "Ra": 0.03}, "threshold_shift_V": -2.427, "largest_force_left_eV_per_angstrom": 0.383, "dopants": {"B": {"effective_coordination_number": 2.93, "oxygen_bond_angstrom": 1.372, "share_of_its_oxygens_on_Si": 0.36, "share_of_its_oxygens_on_Hf": 0.64}, "Ra": {"effective_coordination_number": 7.49, "oxygen_bond_angstrom": 2.859, "share_of_its_oxygens_on_Si": 0.22, "share_of_its_oxygens_on_Hf": 0.81}}, "Si_O_Si_bridges": 44, "oxygens_on_one_Si": 8, "O_O_bonds": 0}, "structure_from_the_learned_potentials": {"cell_angstrom": [10.5, 10.5, 29.0], "elements": "Si O O O O Si Si O O O Si O Si O O Si Si O Si Si O O O O O O O Si O O Si O O O O O O O Si O Si Si O O Si O Si O O O O Si O O O O Si O O O Si O O Si O O Si O O Si Si Si O O O O Hf O O Hf Hf O O O O O Hf O O O O O Hf O O O Hf O O O O O O Hf O O Hf Hf Hf O O O O O Hf O O Hf Hf Hf O O Hf O O Hf O O O O Hf Hf O O Hf O Hf O Hf Hf O Hf Hf O O B B B O Ra O O O O Ra Ra O O O O Ra B", "tags": "111110100100100011010101010011010011110010011010100100100001111001011011112111211211121112121122212211112122121221111112222221212122112222122222111111111111111111", "positions_angstrom": [[7.182, 2.499, 12.365], [4.008, 8.905, 13.536], [3.024, 8.658, 10.336], [6.096, 7.405, 14.082], [9.074, 5.103, 14.42], [1.683, 9.349, 5.759], [9.436, 6.348, 9.414], [3.358, 4.165, 8.355], [4.925, 0.256, 5.517], [9.083, 7.118, 10.796], [9.61, 0.079, 5.944], [5.833, 0.377, 7.984], [3.085, 10.231, 13.625], [0.012, 7.313, 8.636], [5.95, 8.423, 5.187], [5.747, 9.278, 8.253], [7.46, 2.058, 9.682], [5.474, 8.021, 16.704], [7.364, 8.308, 6.031], [4.762, 2.672, 10.599], [2.105, 6.207, 7.602], [0.052, 4.936, 12.294], [8.967, 1.576, 5.765], [8.848, 9.411, 12.054], [4.511, 8.769, 7.308], [7.409, 0.507, 10.334], [7.072, 8.589, 7.615], [4.584, 9.181, 5.714], [2.399, 0.036, 12.116], [1.146, 5.563, 14.642], [1.116, 0.447, 8.064], [3.772, 3.746, 11.328], [8.209, 4.13, 6.456], [3.106, 8.949, 5.036], [10.006, 7.288, 13.296], [1.425, 3.156, 11.12], [6.006, 2.82, 9.529], [5.64, 2.217, 11.933], [8.014, 2.541, 6.688], [8.266, 6.064, 8.356], [5.363, 8.225, 12.932], [0.682, 6.831, 7.231], [0.907, 7.991, 6.153], [0.71, 8.653, 11.455], [7.513, 10.3, 11.828], [1.533, 2.036, 8.049], [9.775, 8.1, 11.887], [8.243, 2.182, 8.259], [1.762, 5.521, 10.247], [2.145, 10.183, 7.071], [6.48, 2.259, 6.28], [1.862, 9.614, 10.847], [10.131, 0.107, 7.501], [10.202, 5.732, 6.575], [7.741, 1.052, 12.896], [7.892, 6.78, 5.862], [8.597, 5.654, 6.806], [3.987, 2.076, 7.089], [8.492, 9.428, 5.624], [9.925, 4.812, 9.789], [0.617, 4.545, 10.841], [3.969, 6.409, 9.386], [8.07, 2.853, 11.026], [5.31, 1.259, 6.721], [0.48, 10.253, 5.065], [3.663, 1.876, 9.677], [3.064, 2.584, 8.287], [1.241, 10.48, 9.632], [5.507, 8.68, 9.708], [2.675, 5.5, 8.922], [4.324, 7.702, 10.264], [10.372, 5.73, 13.676], [1.906, 10.021, 14.706], [3.862, 2.804, 19.281], [1.932, 9.382, 22.15], [3.74, 3.15, 16.392], [0.233, 1.102, 17.346], [5.78, 4.923, 17.399], [8.93, 9.382, 22.149], [5.388, 6.306, 15.631], [1.612, 6.31, 19.635], [3.682, 9.055, 23.963], [9.518, 0.396, 15.686], [2.189, 0.656, 18.077], [0.274, 0.14, 20.358], [1.927, 1.409, 21.949], [2.949, 4.428, 14.98], [4.529, 5.129, 14.222], [3.59, 5.549, 19.967], [5.431, 4.13, 22.149], [7.288, 10.331, 20.335], [8.932, 4.133, 22.152], [3.813, 4.495, 18.233], [3.25, 10.49, 20.278], [3.68, 1.362, 23.903], [0.18, 6.615, 23.913], [3.682, 10.494, 22.432], [0.134, 5.13, 20.364], [7.181, 6.613, 23.908], [1.932, 4.133, 22.147], [0.328, 7.946, 20.105], [2.616, 7.828, 18.657], [0.583, 2.476, 18.942], [7.911, 1.092, 16.538], [0.184, 3.804, 23.962], [8.168, 7.976, 19.098], [5.431, 7.909, 23.539], [0.18, 10.496, 22.433], [2.305, 1.773, 19.863], [7.18, 3.804, 23.964], [1.415, 1.938, 15.892], [0.18, 9.057, 23.962], [8.929, 1.41, 21.952], [1.878, 4.729, 18.162], [3.246, 1.19, 16.147], [10.428, 6.24, 18.08], [7.068, 4.812, 15.546], [9.024, 9.674, 19.632], [8.92, 6.244, 19.761], [8.93, 7.91, 23.539], [8.932, 6.661, 21.955], [3.682, 6.613, 23.911], [5.43, 2.658, 23.538], [5.428, 1.408, 21.952], [0.18, 1.363, 23.905], [10.33, 4.143, 17.994], [7.179, 9.055, 23.963], [3.87, 1.015, 14.228], [5.429, 6.656, 21.955], [9.539, 2.796, 16.72], [8.931, 2.658, 23.538], [1.93, 7.91, 23.542], [8.705, 0.775, 18.292], [7.148, 5.55, 20.4], [0.181, 5.248, 22.44], [5.432, 9.38, 22.146], [3.682, 5.247, 22.437], [7.182, 1.362, 23.909], [1.643, 9.374, 19.446], [7.182, 5.245, 22.437], [1.93, 6.661, 21.958], [1.931, 2.658, 23.535], [7.182, 10.496, 22.435], [3.681, 3.804, 23.962], [6.721, 2.758, 16.82], [6.566, 4.068, 16.667], [5.447, 9.402, 16.606], [7.894, 4.465, 14.468], [7.472, 3.533, 13.568], [0.178, 1.524, 13.608], [6.605, 10.132, 16.481], [4.262, 10.048, 16.751], [0.175, 9.601, 17.989], [3.532, 5.882, 16.429], [5.508, 7.941, 19.62], [1.352, 7.859, 16.199], [6.256, 9.437, 12.291], [2.398, 3.396, 13.268], [8.582, 4.484, 18.704], [4.864, 7.267, 11.722], [7.04, 2.678, 19.895], [2.583, 3.413, 11.94]]}, "structure_after_r2SCAN": {"cell_angstrom": [10.5, 10.5, 29.0], "elements": "Si O O O O Si Si O O O Si O Si O O Si Si O Si Si O O O O O O O Si O O Si O O O O O O O Si O Si Si O O Si O Si O O O O Si O O O O Si O O O Si O O Si O O Si O O Si Si Si O O O O Hf O O Hf Hf O O O O O Hf O O O O O Hf O O O Hf O O O O O O Hf O O Hf Hf Hf O O O O O Hf O O Hf Hf Hf O O Hf O O Hf O O O O Hf Hf O O Hf O Hf O Hf Hf O Hf Hf O O B B B O Ra O O O O Ra Ra O O O O Ra B", "tags": "111110100100100011010101010011010011110010011010100100100001111001011011112111211211121112121122212211112122121221111112222221212122112222122222111111111111111111", "positions_angstrom": [[7.038, 2.5, 12.366], [4.032, 9.054, 13.526], [2.975, 8.629, 10.157], [6.079, 7.459, 14.008], [8.648, 5.233, 14.068], [1.683, 9.349, 5.759], [9.426, 6.362, 9.406], [3.358, 4.165, 8.355], [4.925, 0.256, 5.517], [9.032, 7.163, 10.742], [9.61, 0.079, 5.944], [5.833, 0.377, 7.984], [2.92, 10.237, 13.565], [0.012, 7.313, 8.636], [5.95, 8.423, 5.187], [5.747, 9.278, 8.253], [7.413, 2.108, 9.674], [5.097, 8.367, 16.434], [7.364, 8.308, 6.031], [4.708, 2.668, 10.561], [2.105, 6.207, 7.602], [-0.042, 5.007, 12.203], [8.967, 1.576, 5.765], [8.882, 9.53, 11.912], [4.511, 8.769, 7.308], [7.398, 0.554, 10.273], [7.072, 8.589, 7.615], [4.584, 9.181, 5.714], [2.447, 0.04, 11.96], [0.719, 5.59, 14.635], [1.116, 0.447, 8.064], [3.751, 3.794, 11.242], [8.209, 4.13, 6.456], [3.106, 8.949, 5.036], [9.831, 7.366, 13.221], [1.405, 3.206, 11.023], [5.95, 2.843, 9.485], [5.528, 2.147, 11.88], [8.014, 2.541, 6.688], [8.266, 6.064, 8.356], [5.325, 8.295, 12.899], [0.682, 6.831, 7.231], [0.907, 7.991, 6.153], [0.719, 8.611, 11.406], [7.485, 10.333, 11.762], [1.533, 2.036, 8.049], [9.74, 8.167, 11.809], [8.243, 2.182, 8.259], [1.746, 5.583, 10.232], [2.145, 10.183, 7.071], [6.48, 2.259, 6.28], [1.862, 9.579, 10.784], [10.131, 0.107, 7.501], [10.202, 5.732, 6.575], [7.656, 1.071, 12.839], [7.892, 6.78, 5.862], [8.597, 5.654, 6.806], [3.987, 2.076, 7.089], [8.492, 9.428, 5.624], [9.93, 4.822, 9.714], [0.595, 4.593, 10.801], [3.997, 6.382, 9.36], [7.941, 2.925, 11.043], [5.31, 1.259, 6.721], [0.48, 10.253, 5.065], [3.629, 1.844, 9.658], [3.064, 2.584, 8.287], [1.193, 10.459, 9.601], [5.502, 8.663, 9.69], [2.675, 5.5, 8.922], [4.294, 7.699, 10.23], [10.062, 5.78, 13.556], [1.573, 9.857, 14.339], [3.274, 3.12, 19.056], [1.247, 9.687, 21.845], [3.299, 3.445, 16.258], [-0.246, 1.371, 17.006], [5.32, 5.139, 17.199], [8.246, 9.687, 21.843], [5.064, 6.566, 15.552], [0.946, 6.615, 19.378], [2.997, 9.361, 23.657], [9.14, 0.677, 15.352], [1.681, 0.94, 17.838], [-0.418, 0.434, 20.054], [1.243, 1.714, 21.643], [2.612, 4.739, 14.882], [4.164, 5.52, 14.097], [2.931, 5.864, 19.786], [4.746, 4.436, 21.843], [6.637, 10.62, 19.998], [8.247, 4.439, 21.846], [3.266, 4.873, 18.089], [2.627, 10.787, 20.019], [2.996, 1.668, 23.597], [-0.505, 6.92, 23.608], [2.998, 10.8, 22.127], [-0.548, 5.4, 20.048], [6.496, 6.919, 23.603], [1.247, 4.439, 21.842], [-0.335, 8.237, 19.832], [1.974, 8.125, 18.447], [0.039, 2.745, 18.62], [7.463, 1.37, 16.091], [-0.501, 4.109, 23.656], [7.527, 8.256, 18.752], [4.746, 8.215, 23.233], [-0.505, 10.802, 22.128], [1.715, 2.086, 19.602], [6.495, 4.109, 23.658], [1.074, 1.985, 15.581], [-0.505, 9.363, 23.656], [8.244, 1.715, 21.646], [1.332, 5.026, 17.888], [2.916, 1.484, 16.144], [9.826, 6.508, 17.801], [6.763, 5.012, 15.436], [8.361, 9.964, 19.29], [8.209, 6.503, 19.438], [8.246, 8.215, 23.234], [8.247, 6.966, 21.649], [2.998, 6.919, 23.605], [4.746, 2.964, 23.233], [4.744, 1.714, 21.647], [-0.504, 1.669, 23.6], [9.752, 4.429, 17.741], [6.494, 9.36, 23.658], [3.498, 1.087, 14.248], [4.744, 6.962, 21.65], [9.109, 3.096, 16.356], [8.246, 2.964, 23.232], [1.245, 8.216, 23.237], [8.093, 0.995, 17.877], [6.478, 5.81, 20.075], [-0.503, 5.554, 22.134], [4.747, 9.686, 21.841], [2.997, 5.553, 22.132], [6.497, 1.668, 23.604], [1.0, 9.666, 19.224], [6.497, 5.551, 22.131], [1.245, 6.966, 21.652], [1.246, 2.964, 23.229], [6.498, 10.802, 22.13], [2.996, 4.11, 23.657], [6.23, 2.959, 16.614], [6.155, 4.282, 16.521], [5.119, 9.745, 16.313], [7.54, 4.559, 14.384], [7.144, 3.45, 13.658], [0.087, 1.46, 13.316], [6.194, 10.406, 15.775], [4.079, 10.462, 16.848], [-0.357, 9.903, 17.696], [3.143, 6.184, 16.306], [4.807, 8.408, 19.359], [0.608, 8.064, 16.0], [6.256, 9.43, 12.166], [2.31, 3.575, 13.172], [7.947, 4.751, 18.315], [4.748, 7.328, 11.717], [6.369, 2.912, 19.59], [2.55, 3.51, 11.872]]}, "run_times": ["melt and quench of 2 cells with the learned potential PET-MAD, 64 runs (162 atoms): 3,363 to 5,382 s each on 4 vCPUs (AMD EPYC).", "r²SCAN relaxation, 128 runs (162 atoms): 277 to 1,927 s each on 16 vCPUs (AMD EPYC, Intel Xeon).", "HSE06 single point, 4 runs (162 atoms): 402 to 919 s each on 16 vCPUs (AMD EPYC, Intel Xeon)."]}